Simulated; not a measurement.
{"formula": "C3H18N3Na3O9S3", "space_group": "R-3", "property": "refractive index and optical absorption", "method": {"name": "r²SCAN+rVV10 by independent particles, moved to HSE06's gap, without excitons, local fields, phonons or spin–orbit coupling", "program": "dft", "known_error": "In our tests on 54 crystals with direct gaps over 1.2 eV, it missed the refractive index measured below the gap by 3% on average, while Abbe numbers were about a quarter too high, and absorption near the edge was often only half the measured."}, "notes": ["Local fields, which are strong in a molecule or a molecular ion, would lower the index most along its bonds, and can halve the birefringence, though they hardly changed a carbonate's.", "The remaining notes are on the crystal's structure and ground state.", "The gap in r²SCAN+rVV10 is typically 20 to 30% too narrow, by our tests."], "values": {"refractive_index_at_long_wavelengths": 1.68, "electronic_permittivity": 2.81, "refractive_index_at_589_nm": 1.72, "refractive_index_at_589_nm_by_polarisation": {"across c": 1.79, "along c": 1.57}, "birefringence_at_long_wavelengths": 0.184, "birefringence_at_589_nm": 0.223, "abbe_number": 20, "onset_of_direct_absorption_at_1_per_μm_eV": 4.27, "onset_above_band_gap_eV": 0.07, "onset_of_direct_absorption_at_10_per_μm_eV": 4.66, "direct_absorption_at_589_nm_per_μm": 0, "efficiency_of_an_ideal_solar_cell_0.5_μm_thick_by_direct_absorption_percent": 0.0}, "structure": {"cell": {"a": 17.378, "c": 9.458}, "sites": [["Na", "18f", 0.0316, 0.4244, 0.4302], ["C", "18f", 0.0385, 0.9501, 0.2619], ["O", "18f", 0.0124, 0.7087, 0.6883], ["O", "18f", 0.0816, 0.5394, 0.254], ["O", "18f", 0.0918, 0.5546, 0.5806], ["N", "18f", 0.0394, 0.9487, 0.737], ["H", "18f", 0.0318, 0.2747, 0.2866], ["H", "18f", 0.0385, 0.609, 0.3075], ["H", "18f", 0.0786, 0.8929, 0.8616], ["H", "18f", 0.0929, 0.9001, 0.6321], ["H", "18f", 0.0937, 0.5438, 0.1527], ["H", "18f", 0.1081, 0.557, 0.6796], ["S", "18f", 0.0874, 0.8849, 0.2542]], "relaxed_in": "r²SCAN+rVV10", "starting_structure": "a calculated one from the Materials Project"}, "ground_state": {"method": "r²SCAN+rVV10", "program": "dft", "energy_above_hull_meV_per_atom": 56, "magnetic_order": "none"}, "notes_on_the_results": {"notes": ["Every transition is moved up by 0.90 eV, which makes the least direct gap 4.24 eV, as in HSE06. The band gap in HSE06 is 4.20 eV, and without phonons nothing is absorbed between the two.", "The transition across r²SCAN+rVV10's least direct gap, at Γ, is forbidden or nearly so: its Kane energy 2|p|²/m is under 0.01 eV. The first transition at that point whose mean Kane energy is 1 eV or more lies 0.46 eV higher.", "Some polarisation reaches 1 per μm at 4.26 eV, and at 4.73 eV all of them do, a spread of 0.47 eV. By axis, it is first reached at 4.26 eV across c and 4.73 eV along c. In between, the strongest absorption falls back to 0.31 per μm, at 4.45 eV.", "Up to 11 eV, the mean ε₂, smoothed by 0.1 eV, has 5 peaks, of which the lowest in energy and the most prominent are 10 at 4.8 eV, 2.2 at 7.7 eV, 1.9 at 8.4 eV and 3.1 at 10.2 eV.", "The onsets share the error of HSE06's gap. In our tests on crystals other than halides to which it gave 4 to 6 eV, HSE06 missed 14 measured band gaps by 0.4 eV on average, nearly always too narrow, and 28 edges of absorption by as much, either way."]}, "run_times": {"this_property": ["HSE06 single point with band energies (78 atoms, 2×2×2 k-mesh, bands at 1 k-point): 27 s on 32 vCPUs (AMD EPYC).", "r²SCAN+rVV10 single point with independent-particle optics (78 atoms, 3×3×3 k-mesh, 339 bands, k·p interpolation between the k-points): 56 s on 16 vCPUs (AMD EPYC).", "r²SCAN+rVV10 single point with independent-particle optics (78 atoms, 3×3×3 k-mesh, 1 k-point for the optics, 111 empty bands): 44 s on 16 vCPUs (AMD EPYC).", "Together these used 41 vCPU-minutes."]}}